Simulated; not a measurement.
{"material": "amorphous Zr₆₀B₂₆Ta₁₄", "nominal_atomic_percent": {"B": 26.0, "Ta": 14.0, "Zr": 60.0}, "how_its_cells_were_made": "The learned potential PET-MAD-S 1.6 cooled 6 melts of about 100 atoms (starting temperature 4300 to 4500 K) at 120 K/ps, with its pressure corrected to DFT's, to 45% of their starting temperature, and then to 300 K in a few ps. VASP, in r²SCAN at one k-point, without spin, then relaxed each glass's atoms and volume at 0 K. So fast a quench leaves more disorder than a real glass has, and the composition may really crystallise or unmix.", "cells": 6, "density": {"method": "The volume that VASP's r²SCAN gave after the learned potential's quench.", "known_error": "Against 31 measured amorphous metals it was 3% high on average, and its root-mean-square error in a change was 9%.", "g_per_cm3": 7.6}, "resistivity": {"method": "Calculated by the Kubo–Greenwood formula, in r²SCAN without spin, by our plane-wave PAW DFT code, at 500 eV on a shifted 3×3×3 mesh. The formula's delta function is broadened to a half-width of 0.1 eV at 1/e of its height. The cells' conductivities are averaged over the axes and then over the cells. The structure is VASP's relaxed one, with no thermal motion, so the temperature enters only by the Fermi function. Spin–orbit coupling, localisation beyond the cell, and a real sample's impurities, voids and surfaces are left out.", "known_error": "It narrowly missed our bar on 93 measured amorphous metals with under 40% of Mn, Fe and Co. It was about 10% low on average, and the root-mean-square error of the logarithm was 26% (32% among films), against 53% for one constant. By a split made afterwards, the 71 that are based on transition metals give 21% against 28%, with 83% of clearly different pairs in the right order, where our bar is 85%. All ten that measure over 300 µΩ cm came out at 0.4 to 0.7 of that. Only one of the 93 held nitrogen, and none was a boride or phosphide of an early transition metal.", "numerical_tests": "In tests on other cells, a 4×4×4 mesh moved seven resistivities by −2 to +7%. In PBEsol, 200 atoms moved three glasses' by about 1%, and raised a better conductor's by 19%. Our own sum on VASP's matrix elements agreed within 3% in three cells, in r²SCAN and PBEsol.", "cautions": ["Some of these results are doubtful; see the notes after them."], "at_300_k_microohm_cm": 178.0, "its_standard_error_over_the_cells": 5.0, "by_cell_microohm_cm": {"1": 193.0, "2": 180.0, "3": 186.0, "4": 159.0, "5": 173.0, "6": 184.0}, "at_other_broadenings_microohm_cm": {"0.05 eV": 185.0, "0.2 eV": 175.0, "0.4 eV": 168.0}, "notes_on_the_results": {"cautions": ["In cells 2, 3 and 6, the program found no broadening at which the conductivity is level at 300 K.", "Among the checked alloys that were calculated at 100 to 200 µΩ cm, one constant did as well as this method (22%), so a small difference from another such alloy may not be real."]}}, "thermal_conductivity": {"method": "The electrons' part is from the same Kubo–Greenwood sums, in r²SCAN without spin, by our plane-wave PAW DFT code. The vibrations' part is by the harmonic theory of Allen and Feldman, in r²SCAN without spin, by our plane-wave PAW DFT code. That relaxed the atoms of cells 1 and 2 again, and found the force constants by perturbation theory, at 500 eV and Γ with the levels smeared by 0.2 eV. They were interpolated to 4×4×4 wavevectors, and the theory's delta function was given a standard deviation of 0.54 to 0.55 meV. The structure is frozen at every temperature. Anharmonicity and the long free paths of sound waves are left out.", "known_error": "It failed our check on 17 totals from laboratories, with a root-mean-square error of the logarithm of 44%, against 42% for a guess from one resistivity for all. Without one paper's three Fe–Sn films, whose values are indirect, those are 27 and 39%. By a split made afterwards, the seven non-magnetic ones, all bulk glasses of Zr or Pd, give 9 and 15%, but are too few to judge by. The electrons' part has the resistivity's error. In five non-magnetic glasses the vibrations' part was 0.4 to 0.8 of what the measured total leaves after the Wiedemann–Franz law. Only room temperature was compared.", "total_at_300_k_w_per_m_k": 4.56, "electrons_part_at_300_k_w_per_m_k": 4.08, "their_lorenz_number_v2_per_k2": 2.43e-08, "vibrations_part_at_300_k_w_per_m_k": 0.48, "total_by_temperature_w_per_m_k": {"100 K": 1.76, "150 K": 2.49, "200 K": 3.19, "250 K": 3.88, "300 K": 4.56, "400 K": 5.94, "500 K": 7.34, "600 K": 8.76}}, "thermopower": {"method": "The same Kubo–Greenwood sums, in r²SCAN without spin, by our plane-wave PAW DFT code.", "known_error": "It isn't converged in the mesh or the broadening, and halving or doubling that flipped its sign in about a third of 270 alloys. In three papers' nine glasses, eight of them based on Ca or Ga, its sign was right, and its root-mean-square error was 4 µV/K, against 6 for guessing zero. It didn't follow their changes with composition.", "at_300_k_microvolt_per_k": 2.1, "its_standard_error_over_the_cells": 0.8, "at_other_broadenings_microvolt_per_k": {"0.05 eV": 0.0, "0.2 eV": 2.4}}, "density_of_states": {"method": "Our sums over the same levels, in r²SCAN without spin, by our plane-wave PAW DFT code, each broadened by exp(−x²/s²) with s = 0.15 eV, and counting both spins.", "known_error": "It wasn't checked against measurements. A measured Sommerfeld coefficient is larger than the bare one, by the electrons' coupling to vibrations and spins.", "at_the_fermi_level_per_ev_and_atom": 0.78, "bare_sommerfeld_coefficient_mj_per_k2_and_mole_of_atoms": 1.8, "by_depth_below_the_fermi_level_per_ev_and_atom": {"0.5 eV": 0.96, "1 eV": 1.03, "1.5 eV": 0.99, "2 eV": 0.89, "2.5 eV": 0.72, "3 eV": 0.56, "3.5 eV": 0.46, "4 eV": 0.35, "4.5 eV": 0.26, "5 eV": 0.1, "5.5 eV": 0.13, "6 eV": 0.11, "6.5 eV": 0.07, "7 eV": 0.2, "7.5 eV": 0.14, "8 eV": 0.07}}, "thermodynamics": {"method": "Our harmonic sums over the modes of cells 1 and 2, in r²SCAN without spin, by our plane-wave PAW DFT code, at constant volume and with no part for electrons or spins.", "known_error": "They weren't checked against measurements. They leave out anharmonicity, expansion, the glass transition and the configurational entropy.", "heat_capacity_j_per_g_k": {"100 K": 0.166, "150 K": 0.209, "200 K": 0.235, "250 K": 0.252, "300 K": 0.263, "400 K": 0.277, "500 K": 0.285, "600 K": 0.289}, "vibrational_entropy_at_300_k_j_per_k_and_mole_of_atoms": 30.8, "zero_point_energy_mev_per_atom": 43.3}, "run_times": ["r²SCAN ground state and Kubo–Greenwood sums in our DFT code, 6 runs (100 atoms): 202 to 260 s each on 16 vCPUs (AMD EPYC).", "r²SCAN relaxation, perturbation theory and Allen–Feldman sums in our DFT code, 2 runs (100 atoms): 647 to 721 s each on 16 vCPUs (AMD EPYC)."]}